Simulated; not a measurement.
{"formula": "La7BBr12", "space_group": "R-3", "property": "Bader charges", "method": {"name": "r²SCAN+rVV10, with Bader's analysis of the density", "program": "our DFT code", "known_error": "In our tests on over 100 crystals, our DFT code's and VASP's mean charges of an element differed by 0.01 e in the median, and by about 0.3 e at most, in perchlorates, where our DFT code's match a calculation with all the electrons."}, "notes": ["Sites are numbered by element in the order of the structure's list, and are given only where an element's atoms differ by 0.05 e or more.", "A Bader charge is not an oxidation state: in a salt it's usually smaller, and in an alloy it also counts how the atoms share the space.", "Our own script averages the atoms' charges, and gives any maximum of the density on a bond between two like atoms of a non-metal or metalloid to those atoms.", "The remaining notes are on the crystal's structure and ground state.", "r²SCAN+rVV10 can choose the wrong magnetic order, or give one to a crystal that really has none."], "caution": "The crystal's structure or ground state is in some doubt; see the notes after the results.", "structure": {"cell": {"a": 15.137, "c": 10.178}, "sites": [["La", "3a", 0, 0, 0], ["La", "18f", 0.0441, 0.1632, 0.3438], ["B", "3b", 0, 0, 0.5], ["Br", "18f", 0.0221, 0.5876, 0.165], ["Br", "18f", 0.0515, 0.1898, 0.8448]], "relaxed_in": "r²SCAN+rVV10", "starting_structure": "a calculated one from the Alexandria database"}, "values": {"mean_charges_e": {"La": 1.6, "B": -2.31, "Br": -0.74}, "charges_of_unlike_sites_e": {"La1": 1.65, "La2": 1.59}, "mean_basin_volumes_Å3": {"La": 24.0, "B": 25.5, "Br": 39.4}}, "ground_state": {"method": "r²SCAN+rVV10", "program": "our DFT code", "energy_above_hull_meV_per_atom": 33, "magnetic_order": "antiferromagnetic"}, "notes_on_the_results": {"notes": ["The remaining notes are on the crystal's structure and ground state.", "In r²SCAN+rVV10, a gap as narrow as this crystal's is often half the real one, or less."]}, "run_times": {"this_property": ["Our DFT code, r²SCAN+rVV10 single point with Bader charges (40 atoms, 32 k-points, spin-polarised): 13 min on 16 vCPUs (Intel Xeon)."]}}